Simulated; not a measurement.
{"material": "amorphous SiO₂/largely crystalline HfO₂ with an oxide layer of P, at 3.6×10¹⁴ cations/cm²", "family": "thinner and thicker dipole layers between amorphous silica and largely crystalline hafnia", "design": {"dopant": "P", "codopant": null, "share": 50, "cations": 4}, "added_cations_1e14_per_cm2": {"P": 3.63}, "method": "Learned potentials made this structure. NEP89 quenched the two films, and PET-MAD relaxed them, and then, with every mass set to 25 u, melted the middle of the stack at 5000 K, held it at 3200 K for 4.5 ps, cooled it to 1400 K in 9 ps and then to 100 K, and relaxed it. r²SCAN in our DFT code at 500 eV (PAW, Γ point, dipole correction) then relaxed it for up to 12 steps, towards 0.12 eV/Å. Atoms tagged 0 stayed where the potentials put them, and those tagged 2 moved as one body. The undoped stacks' and crystalline oxides' values were calculated beforehand in our DFT code, with the same PAW files. A threshold shift is the vacuum step of a blank, which is the same stack with a layer of HfO₂, less this stack's. In trials with P alone, at eight cations a cell, no chain of bonds joined the silica to the hafnia in 3 of 16 cells. The shift of such a cell is that of two separate faces with the oxide between them, and not of a bonded gate stack. The blank's layer has as many cations as this one. What HSE06 adds to the blank is taken from a blank with eight. No cell was tested for whether bonds still join the silica to the hafnia.", "check_against_measurements": {"summary": "At these doses this method failed its check, on La, Al and Y. With 4 cations their shifts from the blank were 0.165 V off (root mean square), where predicting no shift gives 0.166, and with 12 they were 0.37 V off, against 0.29. From the stack with no layer, which wasn't the check's zero, they were 0.05 and 0.20 V off. At both doses the three came out in the measured order, and differences between them were 0.04 and 0.31 V off, against 0.26 and 0.47 for predicting none. The measured values were interpolated or scaled from other doses. The other elements, and the gap, thickness and energy, are unchecked.", "properties": {}}, "limits": "There is no silicon channel, gate metal or fixed charge, and the layer was put at the interface by hand. The potentials have no explicit long-range electrostatics. PET-MAD's energies favour large dipoles more than r²SCAN's do, so it probably exaggerates differences between layers. The slab's free faces can set its gap. The melt's height is fixed by an assumed volume for each oxide, which the added thickness mostly repeats.", "zero_of_the_shifts": "The blank only adds HfO₂ to HfO₂, which should shift nothing, yet its vacuum step lies 0.21 ± 0.05 V from that of the stack with no layer, for an unknown cause. So the zero of these shifts is unsure by about that much, and those from the blank were mostly more negative than the measured ones.", "cells": 123, "threshold_shift_V": {"mean": -0.43, "standard_error": 0.091}, "added_thickness_angstrom": {"mean": 2.062, "standard_error": 0.029}, "slab_gap_r2SCAN_plus_HSE06_opening_eV": {"mean": 4.951, "standard_error": 0.061}, "energy_per_cation_from_crystalline_oxide_eV": {"mean": -0.818, "standard_error": 0.062}, "single_cells_shifts_V": [-0.88, 2.09, 0.3, -0.23, 1.25, -0.93, -1.88, 0.63, 0.54, -0.51, -0.85, 1.06, 1.78, -1.02, -0.39, -0.19, 0.21, -0.02, -1.95, -0.26, -1.04, -1.31, 0.05, -1.01, -0.56, 0.35, 0.81, -2.22, -0.97, -0.3, -1.44, 1.4, 0.64, -1.1, -0.9, -0.37, -0.48, 0.46, -0.14, -0.15, -0.53, -0.17, -1.09, -0.83, 0.13, -1.2, -0.76, -1.12, -0.92, 1.53, 0.36, -0.46, -1.02, -1.77, 0.81, -0.77, -1.43, 0.65, -1.19, -0.52, 0.09, -0.79, -0.24, -3.82, -0.7, -1.03, 1.32, -0.24, 0.36, -1.58, -0.86, 1.02, -1.14, -0.83, -0.72, 1.46, 1.56, -0.61, 0.71, 0.13, 0.3, -0.29, -0.78, -1.13, -1.23, 1.36, -1.25, 0.33, 0.05, -1.63, 1.6, -0.25, -0.33, -0.16, -0.43, -0.39, -1.14, -0.29, -0.17, -0.77, -0.87, 1.28, -2.72, -2.65, -0.03, -1.22, -0.16, -1.91, -0.5, -0.55, -0.66, -2.18, 0.76, 0.86, -1.2, -0.29, -1.15, -0.31, -1.5, -1.37, -1.81, -1.61, -0.72], "report": "Means over 123 cells, each ± its standard error. Learned potentials melted, quenched and relaxed them, and r²SCAN relaxed their middles further.\nLeft out: 5 because the gap was under 0.2 eV.\nThreshold shift from the blank: −0.43 ± 0.09 V. Single cells scatter by 1.01 V, with quartiles of −1.06, −0.50 and +0.13 V.\nThat is a dipole of −0.31 ± 0.07 D for each added cation, counted positive where the hafnia's side is positive.\nFrom the stack with no layer, the shift would be −0.21 ± 0.10 V. At this dose that zero came nearer the measurements, on the three elements that were compared.\nFormal ionic charges on the same atoms, with no electronic screening, would give −1.03 ± 0.29 V from the blank.\nIn 4 of the cells, HSE06 at fixed atoms moves the shift by −0.01 ± 0.02 V. That isn't included.\nNo measured shift was compared for P.\nP: effective coordination number 3.9, with P–O bonds of 1.54 Å. Of its oxygens, 18% also bind Si and 75% Hf. Its depths have a standard deviation of 1.5 Å.\nAgainst the stack with no layer, Si–O–Si bridges change by +1.3 ± 0.2 a cell, and oxygens on just one Si by −2.5 ± 0.3. Against the blank, whose HfO₂ itself opens about two bridges, they change by +2.8 ± 0.2 and −5.6 ± 0.3.\nThickness added to the stack with no layer: +2.06 ± 0.03 Å. The melt was held 1.88 Å taller, by an assumed 51.9 Å³ for each added cation with its oxygen, so this thickness mostly repeats an input.\nGap of the whole slab: 4.95 ± 0.06 eV, against 5.12 in the blank. It is r²SCAN's mean of 3.88 eV, plus the 1.07 eV that HSE06 adds in 4 of the cells.\nIn r²SCAN the highest filled state lies 95% on O, with 42% in the two unmelted outer layers. In r²SCAN the lowest empty state lies 50% on Hf, 45% on O, with 60% in the two unmelted outer layers. A state's shares are as our DFT code divides it among the atoms, and another division would give other shares.\nEnergy to take in a cation from P₂O₅ (space group 62, relaxed in r²SCAN in VASP): −0.82 ± 0.06 eV. It includes what the fast quench leaves in the glass.\nIn trials with P alone, at eight cations a cell, no chain of bonds joined the silica to the hafnia in 3 of 16 cells. The shift of such a cell is that of two separate faces with the oxide between them, and not of a bonded gate stack.\nThe blank's layer has as many cations as this one. What HSE06 adds to the blank is taken from a blank with eight. No cell was tested for whether bonds still join the silica to the hafnia.\nr²SCAN's root mean square force on the melted atoms was 0.21 eV/Å before it relaxed them. The largest force left in a cell has a median of 0.10 eV/Å, and is at most 1.30.", "run_times": ["melt and quench of 2 cells with the learned potential PET-MAD, 64 runs (158 atoms): 2,179 to 6,415 s each on 4 vCPUs (AMD EPYC, Intel Xeon).", "r²SCAN relaxation in our DFT code, 128 runs (158 atoms): 103 to 735 s each on 16 vCPUs (AMD EPYC, Intel Xeon).", "HSE06 single point in our DFT code, 4 runs (158 atoms): 361 to 470 s each on 16 vCPUs (AMD EPYC)."]}